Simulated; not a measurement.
{"formula": "La2Co3CuGe4", "space_group": "P-4m2", "property": "magnetic ground state among collinear orders", "method": {"name": "r²SCAN", "program": "dft", "known_error": "On metals of V to Ni other than oxides and halides in our tests, it told rightly whether a magnet has a net moment or is an antiferromagnet in 82 of 96, made strong magnets' net moments 14% too large on average, and gave moments to 13 of 22 that have no magnetic order. Its competing phases and elements may have used any of our builds. Put on one zero, their energies agreed within 0.13 meV per atom in nine of ten, but about one magnetic run in fifty ended in another state."}, "notes": ["The moments are spins alone, and a site's is that within a sphere whose radius is about 0.4 of its atom's shortest bond.", "A label such as Co1 counts that element's sites, in the structure's order.", "r²SCAN puts the magnetic metals Cr, Fe and Co too low in energy beside many of their compounds, so one that has been made can seem unstable, most of all where that element is among its competing phases.", "Plain r²SCAN's moments in the antiferromagnetic metals that we tested were about right where the measured ones are large, but 1 to 2 μB too high where those are about 2 μB or less. Plain r²SCAN also gives moments, small or large, to many metals that have no magnetic order."], "caution": "Some of these results are doubtful; see the notes after them.", "values": {"magnetic_order": "antiferromagnetic", "kind_of_order_is_decided_in_this_method": true, "net_moment_μB_per_formula_unit": 0.0, "site_moments_μB": {"Co1": [1.16, -1.16], "Co2": [1.14, -1.14], "Co3": [1.64, -1.64]}, "list_of_orders": [{"order": "parallel spins", "energy_meV_per_magnetic_atom": 0}, {"order": "the ground state's order (spins opposed in half of the Co1–Co2 pairs at 2.95 Å and all of the Co2–Co3 pairs at 5.04 Å)", "energy_meV_per_magnetic_atom": 3.3}, {"order": "spins opposed in half of the Co1–Co2 pairs at 2.95 Å and half of the Co2–Co3 pairs at 5.04 Å", "energy_meV_per_magnetic_atom": 4.9}, {"order": "spins opposed in all of the Co1–Co2 pairs at 2.95 Å and none of the Co2–Co3 pairs at 5.04 Å", "energy_meV_per_magnetic_atom": 41}]}, "structure": {"cell": {"a": 4.162, "c": 10.164}, "sites": [["La", "2g", 0, 0.5, 0.2452], ["Co", "1a", 0, 0, 0], ["Co", "1b", 0.5, 0.5, 0], ["Co", "1c", 0.5, 0.5, 0.5], ["Cu", "1d", 0, 0, 0.5], ["Ge", "2g", 0, 0.5, 0.6223], ["Ge", "2g", 0, 0.5, 0.8885]], "relaxed_in": "r²SCAN", "starting_structure": "a calculated one, made by putting other elements into a structure from the Materials Project or the Crystallography Open Database and relaxing it with the learned potential PET-OMat"}, "ground_state": {"method": "r²SCAN", "program": "dft", "energy_above_hull_meV_per_atom": 11}, "notes_on_the_results": {"notes": ["By their coarse meshes of k-points, the list's energies can be several meV off.", "Spins are opposed in half of the Co1–Co2 pairs at 2.94 Å and in all of the Co1–Co1 pairs at 4.16 Å. The spins form alternating (112) layers, 2.5 Å apart.", "This is the lowest state found from 15 collinear starts. The list's distances and energies, per Co, are from rougher runs with fewer k-points, on the structure relaxed from parallel spins. With the two compared states relaxed and with the full k-points, this state lies 4.8 meV per Co below parallel spins. The list leaves out further states, from +6.3 up.", "In its magnetic order, a distortion strains the crystal by up to 0.6%, which is averaged out in the structure that is given."]}}